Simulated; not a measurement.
{"formula": "Pd12Al3Bi", "space_group": "P4/mmm", "property": "relaxed structure and formation energy", "method": {"name": "r²SCAN", "program": "our DFT code", "known_error": "On alloys and other crystals with few anions or none in our tests, it missed measured formation enthalpies by 0.05 eV per atom and volumes by 1.5% on average. Its competing phases and elements may have used any of our builds. Put on one zero, their energies agreed within 0.13 meV per atom in nine of ten, but about one magnetic run in fifty ended in another state."}, "notes": ["A learned potential took the relaxation's first steps, and DFT finished it. No distortion of lower symmetry was looked for, except any that an order of spins or orbitals brings, so the crystal may be unstable against one.", "The values with spin–orbit coupling rest on a further run, with no atom moved. All the others leave it out. In our tests on six compounds, our DFT code and VASP differed by 0.01 eV per atom on average in the coupling's effect on the formation energy.", "The hull is built from a list of measured and predicted phases of these elements, in the same method. Most of those were relaxed by a learned potential and then loosely by DFT, which in a few left the potential's cell as it was.", "In our tests the cohesive energies of 22 transition metals missed by 0.4 eV per atom on average, and a compound carries its elements' errors in proportion.", "Without spin–orbit coupling, which lowers free atoms of Tl, Pb, Bi and Po, the cohesive energy is too high.", "The states at the Fermi level are averaged over about 0.1 eV.", "A label such as Pd1 counts that element's sites, in the structure's order.", "The formation energy is relative to fcc Pd (ferromagnetic in r²SCAN, unlike the real metal; the moments lower that metal by about 10 meV per Pd atom), fcc Al and rhombohedral Bi.", "Our list of phases has no other structure of this formula, so none was compared."], "structure": {"cell": {"a": 3.947, "c": 15.589}, "sites": [["Pd", "1a", 0, 0, 0], ["Pd", "1b", 0, 0, 0.5], ["Pd", "2g", 0, 0, 0.2422], ["Pd", "4i", 0, 0.5, 0.1206], ["Pd", "4i", 0, 0.5, 0.3618], ["Al", "1c", 0.5, 0.5, 0], ["Al", "2h", 0.5, 0.5, 0.2385], ["Bi", "1d", 0.5, 0.5, 0.5]], "relaxed_in": "r²SCAN", "before_relaxation": {"source": "a guess, made by putting other elements into a known structure and scaling its cell", "space_group": "P4/mmm", "cell": {"a": 3.953, "c": 15.911}, "sites": [["Pd", "1a", 0, 0, 0], ["Pd", "1b", 0, 0, 0.5], ["Pd", "2g", 0, 0, 0.2485], ["Pd", "4i", 0, 0.5, 0.1232], ["Pd", "4i", 0, 0.5, 0.3708], ["Al", "1c", 0.5, 0.5, 0], ["Al", "2h", 0.5, 0.5, 0.2445], ["Bi", "1d", 0.5, 0.5, 0.5]]}}, "values": {"formation_energy_eV_per_atom": -0.515, "energy_above_hull_meV_per_atom": 34, "cohesive_energy_eV_per_atom": 4.41, "band_gap_eV": 0.0, "states_at_fermi_level_per_eV_per_atom": 0.61, "unenhanced_sommerfeld_coefficient_mJ_per_K2_per_mol_of_atoms": 1.43, "density_g_per_cm3": 10.71, "volume_Å3_per_atom": 15.18, "magnetic_order": "none", "formation_energy_with_spin_orbit_eV_per_atom": -0.5, "band_gap_with_spin_orbit_eV": 0.0, "states_at_fermi_level_with_spin_orbit_per_eV_per_atom": 0.6, "dimensions_of_bonding": 3, "is_polar": false, "nearest_neighbours_Å": {"Pd–Al": 2.7, "Pd–Pd": 2.72, "Pd–Bi": 2.79}, "neighbours": {"Pd1 and Pd3": "8 Pd at 2.72 to 2.74 Å and 4 Al at 2.79 Å [cuboctahedron]", "Pd2": "4 Bi at 2.79 Å and 8 Pd at 2.92 Å [cuboctahedron]", "Pd4": "4 Al (2 at 2.70 and 2 at 2.73 Å) and 8 Pd (2 at 2.73, 2 at 2.74 and 4 at 2.79 Å) [cuboctahedron]", "Pd5": "8 Pd (2 at 2.72, 4 at 2.79 and 2 at 2.92 Å), 2 Al at 2.75 Å and 2 Bi at 2.92 Å [cuboctahedron]", "Al1 and Al2": "12 Pd at 2.70 to 2.79 Å [cuboctahedron]", "Bi": "12 Pd (4 at 2.79 and 8 at 2.92 Å) [cuboctahedron]"}, "shortest_distances_of_other_pairs_Å": {"Al–Al": 3.72, "Bi–Bi": 3.95}, "lowest_mixture_of_other_formulas": [{"formula": "Pd13Al5", "space_group": "C2/m", "share_of_atoms": 0.675, "formation_energy_eV_per_atom": -0.714, "structure_is_by_analogy": true}, {"formula": "Pd5Bi", "space_group": "C2/m", "share_of_atoms": 0.225, "formation_energy_eV_per_atom": -0.195, "structure_is_from": "Alexandria"}, {"formula": "Pd3Bi", "space_group": "Pmma", "share_of_atoms": 0.1, "formation_energy_eV_per_atom": -0.239, "structure_is_from": "the Materials Project"}], "energy_above_that_mixture_meV_per_atom": 34}, "notes_on_the_results": {"notes": ["No lower state came from starting with parallel or opposed spins."]}, "run_times": {"relaxation_and_ground_state": ["The learned potential PET-MAD, first guess at the structure, which DFT may not use (16 atoms): 11 s on 4 vCPUs (Intel Xeon).", "Our DFT code, r²SCAN single point, 3 runs (16 atoms): from 10 s (243 k-points, light settings) to 27 s (32 k-points, spin-polarised) on 4 vCPUs, summing to 48 s.", "Our DFT code, r²SCAN single point, 10 runs: from 6 s (16 atoms, 243 k-points, spin-polarised, light settings) to 37 s (32 atoms, 98 k-points, spin-polarised, light settings) on 16 vCPUs, summing to 2.5 min.", "Our DFT code, r²SCAN relaxation (16 atoms, 196 k-points, 5 steps): 13 s on 16 vCPUs (Intel Xeon).", "Our DFT code, r²SCAN single point with band energies (16 atoms, 196 k-points, bands at 111 k-points): 13 s on 16 vCPUs (AMD EPYC).", "Our DFT code, r²SCAN single point with density of states (16 atoms, 98 k-points, 784-point k-mesh for the density of states): 10 s on 16 vCPUs (AMD EPYC).", "Our DFT code, r²SCAN+SOC single point with density of states (16 atoms, 98 k-points, 784-point k-mesh for the density of states): 29 s on 16 vCPUs (AMD EPYC).", "Together these used 61 vCPU-minutes."]}}